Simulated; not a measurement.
{"formula": "Ca2RhSi3", "space_group": "Fmmm", "property": "relaxed structure and formation energy", "method": {"name": "r²SCAN", "program": "dft", "known_error": "On alloys and other crystals with few anions or none in our tests, it missed measured formation enthalpies by 0.05 eV per atom and volumes by 1.5% on average. Its competing phases and elements may have used any of our builds. Put on one zero, their energies agreed within 0.13 meV per atom in nine of ten, but about one magnetic run in fifty ended in another state."}, "notes": ["A learned potential took the relaxation's first steps, and DFT finished it. No distortion of lower symmetry was looked for, except any that an order of spins or orbitals brings, so the crystal may be unstable against one.", "The hull is built from a list of measured and predicted phases of these elements, in the same method. Most of those were relaxed by a learned potential and then loosely by DFT, which in a few left the potential's cell as it was.", "In our tests the cohesive energies of 22 transition metals missed by 0.4 eV per atom on average, and a compound carries its elements' errors in proportion.", "The states at the Fermi level are averaged over about 0.1 eV.", "A label such as Ca1 counts that element's sites, in the structure's order.", "The formation energy is relative to fcc Ca, fcc Rh and diamond Si.", "Our list of phases has no other structure of this formula, so none was compared."], "structure": {"cell": {"a": 8.121, "b": 8.704, "c": 14.066}, "sites": [["Ca", "8f", 0.25, 0.25, 0.25], ["Ca", "8h", 0, 0.2446, 0], ["Rh", "8i", 0, 0, 0.1666], ["Si", "8i", 0, 0, 0.3308], ["Si", "16n", 0.2469, 0, 0.0845]], "relaxed_in": "r²SCAN", "before_relaxation": {"source": "a calculated one from the Alexandria database", "space_group": "Fmmm", "cell": {"a": 8.182, "b": 8.643, "c": 14.148}, "sites": [["Ca", "8f", 0.25, 0.25, 0.25], ["Ca", "8h", 0, 0.2445, 0], ["Rh", "8i", 0, 0, 0.1669], ["Si", "8i", 0, 0, 0.3317], ["Si", "16n", 0.2478, 0, 0.0843]]}}, "values": {"formation_energy_eV_per_atom": -0.67, "energy_above_hull_meV_per_atom": 77, "cohesive_energy_eV_per_atom": 4.61, "band_gap_eV": 0.0, "states_at_fermi_level_per_eV_per_atom": 0.52, "unenhanced_sommerfeld_coefficient_mJ_per_K2_per_mol_of_atoms": 1.24, "density_g_per_cm3": 3.57, "volume_Å3_per_atom": 20.71, "magnetic_order": "none", "dimensions_of_bonding": 3, "is_polar": false, "nearest_neighbours_Å": {"Rh–Si": 2.31, "Ca–Si": 3.16}, "neighbours": {"Ca1": "8 Si at 3.19 Å and 4 Rh at 3.20 Å", "Ca2": "10 Si (4 at 3.16, 4 at 3.25 and 2 at 3.26 Å) and 2 Rh at 3.17 Å", "Rh": "3 Si at 2.31 Å and 6 Ca (2 at 3.17 and 4 at 3.20 Å)", "Si1": "1 Rh at 2.31 Å, 2 Si at 2.38 Å and 6 Ca (4 at 3.19 and 2 at 3.26 Å)", "Si2": "1 Rh at 2.31 Å, 2 Si at 2.38 Å and 6 Ca (2 at 3.16, 2 at 3.19 and 2 at 3.25 Å)"}, "lowest_mixture_of_other_formulas": [{"formula": "CaRhSi2", "space_group": "P2_1/m", "share_of_atoms": 0.667, "formation_energy_eV_per_atom": -0.817, "structure_is_from": "Alexandria"}, {"formula": "CaSi", "space_group": "Cmcm", "share_of_atoms": 0.333, "formation_energy_eV_per_atom": -0.609, "structure_is_from": "the Materials Project"}], "energy_above_that_mixture_meV_per_atom": 77}, "notes_on_the_results": {"notes": ["No lower state came from starting with parallel or opposed spins."]}, "run_times": {"relaxation_and_ground_state": ["The learned potential PET-MAD, first guess at the structure, which DFT may not use (12 atoms): 13 s on 4 vCPUs (AMD EPYC).", "r²SCAN single point, 6 runs (12 atoms): from 11 s (36 k-points, spin-polarised) to 27 s (147 k-points, spin-polarised, light settings) on 4 vCPUs (AMD EPYC), summing to 96 s.", "r²SCAN single point, 5 runs: from 10 s (12 atoms, 360 k-points) to 12 s (24 atoms, 72 k-points, spin-polarised, light settings) on 16 vCPUs (AMD EPYC), summing to 57 s.", "r²SCAN relaxation, 2 runs (12 atoms): 11 s (189 k-points, 6 steps) and 15 s (360 k-points, 5 steps) on 16 vCPUs (AMD EPYC).", "r²SCAN single point with band energies (12 atoms, 192 k-points, bands at 160 k-points): 12 s on 16 vCPUs (AMD EPYC).", "Together these used 33 vCPU-minutes."]}}